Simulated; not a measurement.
{"formula": "NiPdPtAu", "space_group": "P4mm", "property": "optical response and colour of a metal", "method": {"name": "r²SCAN", "program": "dft", "known_error": "In our tests on 21 metals, its reflectance near 633 nm missed the measured one by 4 percentage points in the median, but by 19 to 28 in copper, TiN and AuAl₂, and in an earlier test by 38 in VN."}, "notes": ["The spectrum is that of independent particles, without local fields or spin–orbit coupling. The free electrons' damping isn't calculated, but taken as 0.1 eV. The transitions between bands are smeared by 0.1 eV, and their lifetimes, which would smooth peaks and dips, are left out.", "A reflectance is a flat surface's at normal incidence, and the colour is that of its mirror reflection in daylight. They and ε are means over polarisations. The film is free-standing and has that mean ε, and the sunlight is AM1.5G. The sphere is far smaller than the wavelength, and a value for a range is a mean over photon energy.", "r²SCAN puts the filled d bands of Au too high, so any transitions from them begin too low, in a true metal by some tenths of an eV. These are the figures of the magnetic order that is given, and can change much with that order. The plasma energy and colour can be far off if the moments are false.", "The lowest plasmon is taken as the first energy at which ε₁ rises through zero with an ε₂ under 2, or under 5 if that zero is sharp.", "The remaining notes are on the crystal's structure and ground state.", "r²SCAN can give a metal moments that are too large, or that the real one lacks, and can choose the wrong order."], "structure": {"cell": {"a": 2.801, "c": 7.478}, "sites": [["Ni", "1a", 0, 0, 0], ["Pd", "1b", 0.5, 0.5, 0.2213], ["Pt", "1b", 0.5, 0.5, 0.7824], ["Au", "1a", 0, 0, 0.4982]], "relaxed_in": "r²SCAN", "starting_structure": "a calculated one from the Alexandria database"}, "values": {"unscreened_plasma_energy_of_free_electrons_eV": 6.22, "least_unscreened_plasma_energy_over_polarisations_eV": 5.66, "polarisation_of_plasmon_and_onset": "across c", "lowest_plasmon_eV": null, "interband_onset_eV": null, "reflectance_percent": {"450 nm": 60, "550 nm": 67, "633 nm": 70, "650 nm": 70}, "permittivity_at_633_nm": {"ε1": -15, "ε2": 21}, "interband_ε2": {"0.5 eV": 96, "0.75 eV": 54, "1 eV": 41, "1.25 eV": 32, "1.5 eV": 28, "2 eV": 19, "3 eV": 11, "5 eV": 4.6}, "plasmonic_quality_−ε1/ε2_at_633_nm": 0.71, "colour_CIELAB": {"L*": 85, "a*": 1, "b*": 5, "C*": 6}, "sunlight_absorbed_by_an_opaque_piece_percent": 29, "daylight_through_a_10_nm_film_percent": 23, "width_of_hyperbolic_range_eV": 0.0, "absorption_of_a_small_sphere_in_water_um2_per_um3": {"400 to 700 nm": 16, "700 to 1350 nm": 3.5}, "mean_interband_ε2_from_800_to_2500_nm": 46}, "ground_state": {"method": "r²SCAN", "program": "dft", "energy_above_hull_meV_per_atom": 70, "magnetic_order": "ferromagnetic"}, "notes_on_the_results": {"notes": ["The free electrons' plasma energy is 6.22 eV (6.5 across c and 5.7 along c). The plasmon is given for light polarised across c, where the crystal conducts best. That polarisation's ε₁ first rises through zero at 7.78 eV, but with an ε₂ of 3.6 that is too damped to count as a plasmon. With such a loss a zero counts only if its width is under a fifth of its energy, and this one's width is 6.89 eV. That polarisation has no plasmon up to 24 eV.", "For light polarised across c, the ε₂ of the transitions between bands is already over 1 at 0.3 eV, the lowest energy that is looked at, so no onset is given.", "At 633 nm, depending on the polarisation, it reflects 71% across c and 68% along c, a contrast of 3 points.", "The absorption of a small sphere of it in water has no strong, clear peak between 0.5 and 5 eV, but rises to 99 μm² per μm³ by 5 eV. The sphere's plasmon needs ε₁ near −3.5 and a small ε₂.", "From 6.20 eV to 7.78 eV, ε₁ is negative for one polarisation and positive for another. But to count as hyperbolic it has to be larger in size than ε₂ in both, and no such range is 0.05 eV wide. Within that stretch it comes nearest at 7.02 eV, where ε is −0.28 + 4.2i across c and 0.27 + 4.1i along c."]}, "run_times": {"this_property": ["r²SCAN single point with independent-particle optics (4 atoms, 3,468 k-points, 1,734-point k-mesh for the optics, 73 bands, k·p interpolation between the k-points, spin-polarised): 2.5 min on 4 vCPUs (AMD EPYC)."]}}